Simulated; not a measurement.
{"formula": "GdCrBr6", "space_group": "C2", "property": "magnetic ground state among collinear orders", "method": {"name": "r²SCAN+U+rVV10 (U = 1 eV on Cr)", "program": "dft", "known_error": "On oxides and halides with a U in our tests, it told rightly whether a magnet has a net moment or is an antiferromagnet in 158 of 184, missed measured ordered moments by 0.3 μB on average, and gave an order to 10 of 11 that really have none. Its competing phases and elements may have used any of our builds. Put on one zero, their energies agreed within 0.13 meV per atom in nine of ten, but about one magnetic run in fifty ended in another state."}, "notes": ["The moments are spins alone, and a site's is that within a sphere whose radius is about 0.4 of its atom's shortest bond.", "In our tests on five chlorides and bromides, the gap in r²SCAN with a U was up to 1.5 eV too narrow."], "caution": "Some of these results are doubtful; see the notes after them.", "structure": {"cell": {"a": 6.755, "b": 11.694, "c": 6.614, "beta": 109.77}, "sites": [["Gd", "2a", 0, 0, 0], ["Cr", "2a", 0, 0.3324, 0], ["Br", "4c", 0.2246, 0.3304, 0.763], ["Br", "4c", 0.231, 0.1824, 0.2461], ["Br", "4c", 0.2285, 0.4842, 0.2428]], "relaxed_in": "r²SCAN+U+rVV10 (U = 1 eV on Cr)", "starting_structure": "a calculated one from the Open Quantum Materials Database"}, "values": {"magnetic_order": "ferrimagnetic", "kind_of_order_is_decided_in_this_method": false, "net_moment_μB_per_formula_unit": 4.0, "magnetisation_T": 0.19, "site_moments_μB": {"Gd": 6.96, "Cr": -2.91}, "list_of_orders": [{"order": "the ground state's order (spins opposed in none of the Cr–Cr pairs at 6.61 Å, none at 6.77 Å, all of the Cr–Gd pairs at 3.89 Å and all at 3.91 Å)", "energy_meV_per_magnetic_atom": -0.2}, {"order": "spins opposed in all of the Cr–Cr pairs at 6.61 Å, none at 6.77 Å, all of the Cr–Gd pairs at 3.89 Å and all at 3.91 Å", "energy_meV_per_magnetic_atom": -0.2}, {"order": "spins opposed in none of the Cr–Cr pairs at 6.61 Å, 2/3 at 6.77 Å, all of the Cr–Gd pairs at 3.89 Å and half at 3.91 Å", "energy_meV_per_magnetic_atom": 0.0}, {"order": "parallel spins", "energy_meV_per_magnetic_atom": 0}]}, "ground_state": {"method": "r²SCAN+U+rVV10", "program": "dft", "energy_above_hull_meV_per_atom": 38}, "notes_on_the_results": {"notes": ["By their coarse meshes of k-points, the list's energies can be several meV off.", "The lowest orders that were compared lie within 1 meV per magnetic atom of each other, so in this method the crystal would order only below about 10 K, if at all, unless other pairs of spins couple more strongly.", "The magnetic order is undecided, since the lowest states are too close to rank with confidence. One of them has opposed spins and no net moment, and the values are for another. Spins are opposed in all of the Cr–Gd pairs at 3.89 Å and in all at 3.91 Å.", "This is the lowest state found from 12 collinear starts. The list's distances and energies, per Gd or Cr atom, are from rougher runs with fewer k-points, on the structure relaxed from parallel spins. With the two compared states relaxed and with the full k-points, this state lies 0.3 meV per Gd or Cr atom below parallel spins. The gap depends on the order: in r²SCAN+U+rVV10 and on the same k-points, another state, with opposed spins and no net moment, has a gap that is 0.17 eV wider. The list leaves out further states, from +0.1 up."]}}